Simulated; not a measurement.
{"formula": "SrCO3", "space_group": "Pnma", "property": "infrared spectrum", "method": {"name": "r²SCAN, from the harmonic vibrations at Γ and the Born charges", "program": "dft", "known_error": "In our tests of r²SCAN on 200 measured infrared and Raman lines of 41 crystals, half of the frequencies were within 1.6% and nine in ten within 7%, soft ones worst, but no intensity was compared with a measurement."}, "notes": ["By symmetry, the optical modes are 9Ag + 6B1g + 9B2g + 6B3g, seen in Raman spectra alone; 8B1u + 5B2u + 8B3u, seen in infrared spectra alone; and 6Au, seen in neither.", "The lines are at their harmonic, transverse frequencies. Stability away from Γ wasn't calculated. Intensities are areas, averaged over directions and for a mole of the formula as it's written. A relative one has the largest as 100, and is null where symmetry forbids the line. Brackets give the direction of the field that is absorbed. Only the main shares of the kinetic energy are given. A line with no motion named may still stretch bonds.", "The remaining notes are on the crystal's structure and ground state.", "The gap in r²SCAN is typically 20 to 30% too narrow, by our tests."], "caution": "Some of these results are doubtful; see the notes after them.", "structure": {"cell": {"a": 5.987, "b": 5.114, "c": 8.434}, "sites": [["Sr", "4c", 0.2434, 0.25, 0.0837], ["C", "4c", 0.087, 0.25, 0.7416], ["O", "4c", 0.0963, 0.25, 0.5894], ["O", "8d", 0.0876, 0.0321, 0.8183]], "relaxed_in": "r²SCAN", "starting_structure": "a measured one from the Crystallography Open Database"}, "values": {"infrared_active_lines": 21, "strongest_line_cm-1": 1458, "its_intensity_km_per_mol": 1164, "total_intensity_km_per_mol": 2959, "highest_polar_longitudinal_frequency_cm-1": 1568, "lines": [{"frequency_cm-1": 101, "symmetry": "Ag", "relative_intensity": null, "raman_active": true, "kinetic_energy": "Sr 66%, O 28%"}, {"frequency_cm-1": 103, "symmetry": "B1u (∥ c)", "relative_intensity": 0, "raman_active": false, "kinetic_energy": "Sr 78%, O 22%"}, {"frequency_cm-1": 103, "symmetry": "B1g", "relative_intensity": null, "raman_active": true, "kinetic_energy": "Sr 67%, O 26%"}, {"frequency_cm-1": 105, "symmetry": "Au", "relative_intensity": null, "raman_active": false, "kinetic_energy": "Sr 77%, O 20%"}, {"frequency_cm-1": 115, "symmetry": "B3g", "relative_intensity": null, "raman_active": true, "kinetic_energy": "Sr 74%, O 23%"}, {"frequency_cm-1": 128, "symmetry": "B2g", "relative_intensity": null, "raman_active": true, "kinetic_energy": "Sr 93%"}, {"frequency_cm-1": 131, "symmetry": "Ag", "relative_intensity": null, "raman_active": true, "kinetic_energy": "Sr 84%"}, {"frequency_cm-1": 140, "symmetry": "B2u (∥ b)", "relative_intensity": 2, "raman_active": false, "kinetic_energy": "O 89%", "motion": "turns CO₃ groups"}, {"frequency_cm-1": 150, "symmetry": "B1g", "relative_intensity": null, "raman_active": true, "kinetic_energy": "O 93%", "motion": "turns CO₃ groups"}, {"frequency_cm-1": 151, "symmetry": "Au", "relative_intensity": null, "raman_active": false, "kinetic_energy": "O 67%, Sr 22%", "motion": "shifts CO₃ groups"}, {"frequency_cm-1": 161, "symmetry": "Ag", "relative_intensity": null, "raman_active": true, "kinetic_energy": "O 69%, C 17%", "motion": "shifts CO₃ groups"}, {"frequency_cm-1": 169, "symmetry": "B3g", "relative_intensity": null, "raman_active": true, "kinetic_energy": "O 61%, Sr 25%", "motion": "shifts CO₃ groups"}, {"frequency_cm-1": 171, "symmetry": "B3u (∥ a)", "relative_intensity": 11, "raman_active": false, "kinetic_energy": "Sr 48%, O 41%"}, {"frequency_cm-1": 175, "symmetry": "B2g", "relative_intensity": null, "raman_active": true, "kinetic_energy": "Sr 99%"}, {"frequency_cm-1": 176, "symmetry": "B1u (∥ c)", "relative_intensity": 6, "raman_active": false, "kinetic_energy": "O 60%, Sr 34%"}, {"frequency_cm-1": 178, "symmetry": "B2u (∥ b)", "relative_intensity": 1, "raman_active": false, "kinetic_energy": "O 98%", "motion": "turns CO₃ groups"}, {"frequency_cm-1": 181, "symmetry": "B3g", "relative_intensity": null, "raman_active": true, "kinetic_energy": "O 99%", "motion": "turns CO₃ groups"}, {"frequency_cm-1": 182, "symmetry": "Ag", "relative_intensity": null, "raman_active": true, "kinetic_energy": "O 56%, Sr 34%"}, {"frequency_cm-1": 184, "symmetry": "B3u (∥ a)", "relative_intensity": 1, "raman_active": false, "kinetic_energy": "O 71%, C 18%", "motion": "shifts CO₃ groups"}, {"frequency_cm-1": 184, "symmetry": "Au", "relative_intensity": null, "raman_active": false, "kinetic_energy": "O 96%", "motion": "turns CO₃ groups"}, {"frequency_cm-1": 184, "symmetry": "B2g", "relative_intensity": null, "raman_active": true, "kinetic_energy": "O 92%", "motion": "turns CO₃ groups"}, {"frequency_cm-1": 188, "symmetry": "B3u (∥ a)", "relative_intensity": 1, "raman_active": false, "kinetic_energy": "Sr 77%, O 19%"}, {"frequency_cm-1": 196, "symmetry": "B1g", "relative_intensity": null, "raman_active": true, "kinetic_energy": "O 63%, Sr 27%", "motion": "shifts CO₃ groups"}, {"frequency_cm-1": 200, "symmetry": "B2u (∥ b)", "relative_intensity": 15, "raman_active": false, "kinetic_energy": "O 62%, Sr 31%"}, {"frequency_cm-1": 218, "symmetry": "B1g", "relative_intensity": null, "raman_active": true, "kinetic_energy": "O 99%", "motion": "turns CO₃ groups"}, {"frequency_cm-1": 219, "symmetry": "B1u (∥ c)", "relative_intensity": 11, "raman_active": false, "kinetic_energy": "O 66%, Sr 29%"}, {"frequency_cm-1": 236, "symmetry": "B2g", "relative_intensity": null, "raman_active": true, "kinetic_energy": "O 77%, C 18%", "motion": "shifts CO₃ groups"}, {"frequency_cm-1": 239, "symmetry": "Au", "relative_intensity": null, "raman_active": false, "kinetic_energy": "O 99%", "motion": "turns CO₃ groups"}, {"frequency_cm-1": 248, "symmetry": "B2g", "relative_intensity": null, "raman_active": true, "kinetic_energy": "O 82%, C 17%", "motion": "shifts CO₃ groups"}, {"frequency_cm-1": 251, "symmetry": "B3g", "relative_intensity": null, "raman_active": true, "kinetic_energy": "O 98%", "motion": "turns CO₃ groups"}, {"frequency_cm-1": 262, "symmetry": "Ag", "relative_intensity": null, "raman_active": true, "kinetic_energy": "O 94%", "motion": "turns CO₃ groups"}, {"frequency_cm-1": 263, "symmetry": "B1u (∥ c)", "relative_intensity": 0, "raman_active": false, "kinetic_energy": "O 79%, C 21%", "motion": "shifts CO₃ groups"}, {"frequency_cm-1": 264, "symmetry": "B3u (∥ a)", "relative_intensity": 0, "raman_active": false, "kinetic_energy": "O 96%", "motion": "turns CO₃ groups"}, {"frequency_cm-1": 693, "symmetry": "Au", "relative_intensity": null, "raman_active": false, "kinetic_energy": "O 92%", "motion": "bends CO₃ groups"}, {"frequency_cm-1": 694, "symmetry": "B3g", "relative_intensity": null, "raman_active": true, "kinetic_energy": "O 92%", "motion": "bends CO₃ groups"}, {"frequency_cm-1": 696, "symmetry": "B2u (∥ b)", "relative_intensity": 0, "raman_active": false, "kinetic_energy": "O 93%", "motion": "bends CO₃ groups"}, {"frequency_cm-1": 698, "symmetry": "Ag", "relative_intensity": null, "raman_active": true, "kinetic_energy": "O 92%", "motion": "bends CO₃ groups"}, {"frequency_cm-1": 699, "symmetry": "B1g", "relative_intensity": null, "raman_active": true, "kinetic_energy": "O 93%", "motion": "bends CO₃ groups"}, {"frequency_cm-1": 703, "symmetry": "B1u (∥ c)", "relative_intensity": 1, "raman_active": false, "kinetic_energy": "O 93%", "motion": "bends CO₃ groups"}, {"frequency_cm-1": 708, "symmetry": "B2g", "relative_intensity": null, "raman_active": true, "kinetic_energy": "O 94%", "motion": "bends CO₃ groups"}, {"frequency_cm-1": 711, "symmetry": "B3u (∥ a)", "relative_intensity": 0, "raman_active": false, "kinetic_energy": "O 92%", "motion": "bends CO₃ groups"}, {"frequency_cm-1": 848, "symmetry": "B3u (∥ a)", "relative_intensity": 6, "raman_active": false, "kinetic_energy": "C 79%, O 21%", "motion": "bends CO₃ groups"}, {"frequency_cm-1": 849, "symmetry": "Ag", "relative_intensity": null, "raman_active": true, "kinetic_energy": "C 79%, O 21%", "motion": "bends CO₃ groups"}, {"frequency_cm-1": 889, "symmetry": "B2g", "relative_intensity": null, "raman_active": true, "kinetic_energy": "C 79%, O 21%", "motion": "bends CO₃ groups"}, {"frequency_cm-1": 890, "symmetry": "B1u (∥ c)", "relative_intensity": 0, "raman_active": false, "kinetic_energy": "C 79%, O 21%", "motion": "bends CO₃ groups"}, {"frequency_cm-1": 1081, "symmetry": "B2g", "relative_intensity": null, "raman_active": true, "kinetic_energy": "O 100%", "motion": "stretches C–O symmetrically"}, {"frequency_cm-1": 1083, "symmetry": "B1u (∥ c)", "relative_intensity": 0, "raman_active": false, "kinetic_energy": "O 100%", "motion": "stretches C–O symmetrically"}, {"frequency_cm-1": 1083, "symmetry": "B3u (∥ a)", "relative_intensity": 0, "raman_active": false, "kinetic_energy": "O 100%", "motion": "stretches C–O symmetrically"}, {"frequency_cm-1": 1084, "symmetry": "Ag", "relative_intensity": null, "raman_active": true, "kinetic_energy": "O 100%", "motion": "stretches C–O symmetrically"}, {"frequency_cm-1": 1403, "symmetry": "Au", "relative_intensity": null, "raman_active": false, "kinetic_energy": "C 73%, O 27%", "motion": "stretches C–O antisymmetrically"}, {"frequency_cm-1": 1421, "symmetry": "B3g", "relative_intensity": null, "raman_active": true, "kinetic_energy": "C 73%, O 27%", "motion": "stretches C–O antisymmetrically"}, {"frequency_cm-1": 1447, "symmetry": "B3u (∥ a)", "relative_intensity": 0, "raman_active": false, "kinetic_energy": "C 72%, O 28%", "motion": "stretches C–O antisymmetrically"}, {"frequency_cm-1": 1448, "symmetry": "Ag", "relative_intensity": null, "raman_active": true, "kinetic_energy": "C 72%, O 28%", "motion": "stretches C–O antisymmetrically"}, {"frequency_cm-1": 1449, "symmetry": "B2u (∥ b)", "relative_intensity": 98, "raman_active": false, "kinetic_energy": "C 74%, O 26%", "motion": "stretches C–O antisymmetrically"}, {"frequency_cm-1": 1458, "symmetry": "B1u (∥ c)", "relative_intensity": 100, "raman_active": false, "kinetic_energy": "C 74%, O 26%", "motion": "stretches C–O antisymmetrically"}, {"frequency_cm-1": 1459, "symmetry": "B1g", "relative_intensity": null, "raman_active": true, "kinetic_energy": "C 74%, O 26%", "motion": "stretches C–O antisymmetrically"}, {"frequency_cm-1": 1558, "symmetry": "B2g", "relative_intensity": null, "raman_active": true, "kinetic_energy": "C 72%, O 28%", "motion": "stretches C–O antisymmetrically"}]}, "measured": ["The measured highest Raman-active phonon that isn't an LO mode is 1546 cm⁻¹, by Raman spectroscopy, on a natural single crystal (Martens et al., American Mineralogist, 2004).", "A measured frequency includes anharmonicity, which a harmonic one leaves out, and a mode that the measurement doesn't see can lie higher."], "ground_state": {"method": "r²SCAN", "program": "dft", "energy_above_hull_meV_per_atom": 0, "magnetic_order": "none"}, "notes_on_the_results": {"notes": ["The second strongest line, at 1449 cm⁻¹, is 98% as strong as the strongest, so a small error could make them change places.", "The Born charges, as means over directions and each element's atoms, are 2.49 for Sr, 2.01 for C and −1.50 for O."]}, "run_times": {"this_property": ["r²SCAN DFPT Γ-point phonons, permittivity and Born charges with their ground state (20 atoms, 36 k-points, further k-points of its own for the field's response): 32 s on 16 vCPUs (AMD EPYC)."]}}